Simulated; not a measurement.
{"formula": "NbCoRhCu", "space_group": "F-43m", "property": "magnetocrystalline anisotropy and orbital moments", "method": {"name": "r²SCAN with spin–orbit coupling, in the projected form, by second variation, summed by tetrahedra", "program": "dft", "known_error": "On 20 ferromagnetic metals in our tests, given their measured structures and orders, it had the measured easy direction for 16 and the anisotropy constant within a factor of two for 10, but another order can reverse its sign. r²SCAN has no unique form for spins that can tilt. On 60 random magnets with small cells, in the DFT code but with smearing, older PAW data and coarser k-meshes, the spin–orbit part in its multicollinear form, which we trust less, differed from the projected form's by a median of 21%, and had the other sign for 6. In the projected form, second variation came within 10% of self-consistent runs for 56 of the 58 of those that had both."}, "notes": ["The anisotropy is for 0 K, and includes the dipolar energy. We haven't tested the orbital moments against measurements.", "The remaining notes are on the crystal's structure and ground state.", "r²SCAN puts the magnetic metals Cr, Fe and Co too low in energy beside many of their compounds, so one that has been made can seem unstable, most of all where that element is among its competing phases.", "r²SCAN can give a metal moments that are too large, or that the real one lacks, and can choose the wrong order."], "caution": "The crystal's structure or ground state is in some doubt; see the notes after the results.", "values": {"anisotropy_constant_MJ_per_m3": -0.64, "anisotropy_energy_meV_per_magnetic_atom": -0.22, "easy_plane_at_right_angles_to": "c", "direction_is_clear_of_the_k_point_error": true, "orbital_moments_μB": {"spins along c": {"Co": 0.053, "Rh": 0.021}, "spins along a": {"Co": 0.05, "Rh": 0.017}}}, "structure": {"cell": {"a": 6.003}, "sites": [["Nb", "4a", 0, 0, 0], ["Co", "4c", 0.25, 0.25, 0.25], ["Rh", "4d", 0.75, 0.75, 0.75], ["Cu", "4b", 0.5, 0.5, 0.5]], "relaxed_in": "r²SCAN", "starting_structure": "a calculated one from the Alexandria database"}, "ground_state": {"method": "r²SCAN", "program": "dft", "energy_above_hull_meV_per_atom": 65, "magnetic_order": "antiferromagnetic"}, "notes_on_the_results": {"notes": ["In the calculated order, spins are opposed in 2/3 of the Co–Co pairs at 4.24 Å and in none at 6.00 Å. The real crystal's pattern can be another.", "Spin–orbit coupling is added to the collinear state by second variation. In r²SCAN the spin moments within atomic spheres are Co ±1.39, Rh ±0.26 μB.", "The spins lie in the plane at right angles to c. Along c they cost 0.216 meV per magnetic atom more, so K = −0.64 MJ/m³, to within about 0.04 from the k-points and how they are summed. The order has less symmetry than the crystal, and this is for the domain whose spins are reversed by the shortest step along [011] and kept by that along [110].", "In meV per magnetic atom, the energy along a less that along c is made of −0.212 from spin–orbit coupling in second variation with smearing, +0.006 from removing the smearing and −0.010 from the dipolar fields between the atoms (without a sample's shape). Half the change in each element's spin–orbit energy is Nb −0.016, Co −0.145, Rh −0.026, Cu −0.013. That splits what two elements cause together equally between them, and would add up to the first part if second order were exact.", "Orbital moments are means over a site's atoms, projected on orthogonalised (Löwdin) atomic orbitals, in second variation, and positive where parallel to the atom's spin.", "The dipolar part is summed over the spin density of the run without spin–orbit coupling. It leaves out each atom's field on itself, taking an atom to be all the points that lie nearest to it.", "In its projected form, r²SCAN sees the spin density only along the direction that is being tested, so a tilt of the spins away from that direction has no exchange field.", "The finest k-mesh has 3,456 points. The directions' energies are summed on it by tetrahedra, which have no smearing but converge more slowly with the k-mesh. The density, the spin and orbital moments and the elements' shares have a Gaussian smearing of 0.1 eV. The PAW data and the cutoff, of 561 eV, are the defaults of the DFT code.", "The remaining notes are on the crystal's structure and ground state.", "In its magnetic order, a distortion strains the crystal by up to 2.6%, which is averaged out in the structure that is given."]}, "run_times": {"this_property": ["r²SCAN single point (8 atoms, 432 k-points, spin-polarised): 73 s on 4 vCPUs (Intel Xeon).", "NumPy and SciPy, dipolar sum over the spin density: 7 s on 4 vCPUs (Intel Xeon).", "r²SCAN single point with force-theorem magnetic anisotropy, continued from the converged state (8 atoms, 432 k-points, 3,456-point k-mesh for the non-self-consistent bands, spin-polarised): 12 min on 4 vCPUs (Intel Xeon).", "Together these used 55 vCPU-minutes."]}}